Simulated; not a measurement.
{"formula": "Sr4CuZnW2O12", "space_group": "P4/m", "property": "Bader charges", "method": {"name": "r²SCAN+U (U = 3 eV on Cu and 3 eV on W), with Bader's analysis of the density", "program": "our DFT code", "known_error": "In our tests on over 100 crystals, our DFT code's and VASP's mean charges of an element differed by 0.01 e in the median, and by about 0.3 e at most, in perchlorates, where our DFT code's match a calculation with all the electrons."}, "notes": ["Sites are numbered by element in the order of the structure's list, and are given only where an element's atoms differ by 0.05 e or more.", "A Bader charge is not an oxidation state: in a salt it's usually smaller, and in an alloy it also counts how the atoms share the space.", "Our own script averages the atoms' charges, and gives any maximum of the density on a bond between two like atoms of a non-metal or metalloid to those atoms.", "The values leave out spin–orbit coupling.", "The remaining notes are on the crystal's structure and ground state.", "In our tests on ten oxides and oxychlorides of divalent Cu, the gap in r²SCAN with a U missed measured ones by 0.4 eV on average, and was from 1.0 too narrow to 0.4 too wide.", "r²SCAN+U can choose the wrong magnetic order, or give one to a crystal that really has none."], "structure": {"cell": {"a": 5.484, "c": 8.277}, "sites": [["Sr", "4i", 0, 0.5, 0.2507], ["Cu", "1a", 0, 0, 0], ["Zn", "1d", 0.5, 0.5, 0.5], ["W", "1b", 0, 0, 0.5], ["W", "1c", 0.5, 0.5, 0], ["O", "2g", 0, 0, 0.2691], ["O", "2h", 0.5, 0.5, 0.2328], ["O", "4j", 0.2162, 0.2958, 0], ["O", "4k", 0.1938, 0.7092, 0.5]], "relaxed_in": "r²SCAN+U (U = 3 eV on Cu and 3 eV on W)", "starting_structure": "a calculated one from the Materials Project"}, "values": {"mean_charges_e": {"Sr": 1.64, "Cu": 1.3, "Zn": 1.4, "W": 3.16, "O": -1.3}, "charges_of_unlike_sites_e": {"O1": -1.32, "O2": -1.33, "O3": -1.27, "O4": -1.31}, "mean_basin_volumes_Å3": {"Sr": 15.8, "Cu": 8.6, "Zn": 8.4, "W": 8.3, "O": 12.7}}, "ground_state": {"method": "r²SCAN+U", "program": "our DFT code", "energy_above_hull_meV_per_atom": 11, "magnetic_order": "antiferromagnetic"}, "run_times": {"this_property": ["Our DFT code, r²SCAN+U single point with Bader charges (40 atoms, 128 k-points, spin-polarised): 2.2 min on 16 vCPUs (AMD EPYC)."]}}